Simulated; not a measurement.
{"formula": "Cu2Zn6Al", "space_group": "C2/m", "property": "Bader charges", "method": {"name": "r²SCAN, with Bader's analysis of the density", "program": "our DFT code", "known_error": "In our tests on over 100 crystals, our DFT code's and VASP's mean charges of an element differed by 0.01 e in the median, and by about 0.3 e at most, in perchlorates, where our DFT code's match a calculation with all the electrons."}, "notes": ["Sites are numbered by element in the order of the structure's list, and are given only where an element's atoms differ by 0.05 e or more.", "A Bader charge is not an oxidation state: in a salt it's usually smaller, and in an alloy it also counts how the atoms share the space.", "Our own script averages the atoms' charges, and gives any maximum of the density on a bond between two like atoms of a non-metal or metalloid to those atoms.", "Electrons between the atoms, as in an electride, count as an atom's unless the density has a maximum there."], "structure": {"cell": {"a": 11.552, "b": 2.639, "c": 9.005, "beta": 114.01}, "sites": [["Cu", "4i", 0.3661, 0, 0.756], ["Zn", "4i", 0.0215, 0, 0.6745], ["Zn", "4i", 0.2744, 0, 0.1309], ["Zn", "4i", 0.3288, 0, 0.4474], ["Al", "2a", 0, 0, 0]], "relaxed_in": "r²SCAN", "starting_structure": "a calculated one from the Alexandria database"}, "values": {"mean_charges_e": {"Cu": -0.65, "Zn": 0.02, "Al": 1.16}, "charges_of_unlike_sites_e": {"Zn1": 0.0, "Zn2": 0.0, "Zn3": 0.06}, "mean_basin_volumes_Å3": {"Cu": 14.9, "Zn": 14.1, "Al": 11.2}}, "ground_state": {"method": "r²SCAN", "program": "our DFT code", "energy_above_hull_meV_per_atom": 53, "magnetic_order": "none"}, "run_times": {"this_property": ["Our DFT code, r²SCAN single point with Bader charges (9 atoms, 735 k-points): 18 s on 16 vCPUs (Intel Xeon)."]}}